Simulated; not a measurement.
{"formula": "Gd2O3", "space_group": "P-3m1", "property": "Bader charges", "method": {"name": "r²SCAN, with Bader's analysis of the density", "program": "our DFT code", "known_error": "In our tests on over 100 crystals, our DFT code's and VASP's mean charges of an element differed by 0.01 e in the median, and by about 0.3 e at most, in perchlorates, where our DFT code's match a calculation with all the electrons."}, "notes": ["Sites are numbered by element in the order of the structure's list, and are given only where an element's atoms differ by 0.05 e or more.", "A Bader charge is not an oxidation state: in a salt it's usually smaller, and in an alloy it also counts how the atoms share the space.", "Our own script averages the atoms' charges, and gives any maximum of the density on a bond between two like atoms of a non-metal or metalloid to those atoms.", "The remaining notes are on the crystal's structure and ground state.", "A real form can lie above another if it is made at high pressure or temperature. DFT can also misrank two forms, as r²SCAN puts rutile above anatase, and hcp Co above bcc.", "The gap in r²SCAN is typically 20 to 30% too narrow, by our tests.", "r²SCAN can choose the wrong magnetic order, or give one to a crystal that really has none."], "caution": "The crystal's structure or ground state is in some doubt; see the notes after the results.", "structure": {"cell": {"a": 3.726, "c": 5.903}, "sites": [["Gd", "2d", "1/3", "2/3", 0.2481], ["O", "1a", 0, 0, 0], ["O", "2d", "1/3", "2/3", 0.6458]], "relaxed_in": "r²SCAN", "starting_structure": "a calculated one from the Materials Project"}, "values": {"mean_charges_e": {"Gd": 2.11, "O": -1.41}, "charges_of_unlike_sites_e": {"O1": -1.46, "O2": -1.38}, "mean_basin_volumes_Å3": {"Gd": 14.6, "O": 13.9}}, "ground_state": {"method": "r²SCAN", "program": "our DFT code", "energy_above_hull_meV_per_atom": 30, "magnetic_order": "antiferromagnetic"}, "notes_on_the_results": {"notes": ["The remaining notes are on the crystal's structure and ground state.", "The crystal lies 30 meV per atom above another structure of this formula, a measured one (COD 4004084) in space group Ia-3."]}, "run_times": {"this_property": ["Our DFT code, r²SCAN single point with Bader charges (10 atoms, 400 k-points, spin-polarised): 12 s on 16 vCPUs (AMD EPYC)."]}}